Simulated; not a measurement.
{"formula": "Rb2BaMgF6", "space_group": "P2_1/c", "property": "spin–orbit splittings at the band edges", "method": {"name": "r²SCAN with spin–orbit coupling", "program": "dft", "known_error": "In our tests on 11 semiconductors with no atom heavier than tellurium, r²SCAN's split-off energies were typically 5% under the measured ones (in Carrier and Wei, arXiv:cond-mat/0403409), while its gaps are usually too narrow, and its spin splittings have had only one test against measurement (Sakano et al., arXiv:1205.3005)."}, "notes": ["The bands, and so the gap, were made self-consistent with spin–orbit coupling, with no atom moved.", "The crystal has an inversion, which with time reversal keeps every level twofold, so no band's spins are split.", "Coordinates of k are in the reciprocal axes of the conventional cell.", "The remaining notes are on the crystal's structure and ground state.", "The gap of a halide in r²SCAN is typically 25 to 35% too narrow, by our tests."], "values": {"r²SCAN_gap_without_the_coupling_eV": 7.18, "r²SCAN_gap_with_the_coupling_eV": 7.16, "valence_top_at": "zone-boundary point k = (0.5, 0, 0)", "conduction_bottom_at": "Γ", "valence_spin_splitting_meV": 0, "valence_spin_splitting_coefficient_α_eV_Å": 0, "conduction_spin_splitting_meV": 0, "conduction_spin_splitting_coefficient_α_eV_Å": 0}, "structure": {"cell": {"a": 6.355, "b": 6.309, "c": 10.902, "beta": 124.86}, "sites": [["Rb", "4e", 0.2594, 0.0233, 0.7529], ["Ba", "2a", 0, 0, 0], ["Mg", "2d", 0.5, 0, 0.5], ["F", "4e", 0.218, 0.0122, 0.2811], ["F", "4e", 0.2888, 0.6949, 0.0336], ["F", "4e", 0.3447, 0.2501, 0.0348]], "relaxed_in": "r²SCAN", "starting_structure": "a calculated one from the Alexandria database"}, "ground_state": {"method": "r²SCAN", "program": "dft", "energy_above_hull_meV_per_atom": 70, "magnetic_order": "none"}, "notes_on_the_results": {"notes": ["Without the coupling, neither edge is a threefold level that lies clear of the other bands, so no split-off energy is given."]}, "run_times": {"this_property": ["r²SCAN+SOC single point with band energies (20 atoms, 24 k-points, with a search for the band edges over many further k-points): 11 s on 16 vCPUs (AMD EPYC)."]}}